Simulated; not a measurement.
{"formula": "CaPdCuSi2", "space_group": "I-4m2", "property": "optical response and colour of a metal", "method": {"name": "r²SCAN", "program": "dft", "known_error": "In our tests on 21 metals, its reflectance near 633 nm missed the measured one by 4 percentage points in the median, but by 19 to 28 in copper, TiN and AuAl₂, and in an earlier test by 38 in VN."}, "notes": ["The spectrum is that of independent particles, without local fields or spin–orbit coupling. The free electrons' damping isn't calculated, but taken as 0.1 eV. The transitions between bands are smeared by 0.1 eV, and their lifetimes, which would smooth peaks and dips, are left out.", "A reflectance is a flat surface's at normal incidence, and the colour is that of its mirror reflection in daylight. They and ε are means over polarisations. The film is free-standing and has that mean ε, and the sunlight is AM1.5G. The sphere is far smaller than the wavelength, and a value for a range is a mean over photon energy. The dip is the lowest clear local minimum from 390 to 750 nm, and its place is only rough.", "r²SCAN puts the filled d bands of Cu too high, so any transitions from them begin too low, in a true metal by some tenths of an eV.", "The lowest plasmon is taken as the first energy at which ε₁ rises through zero with an ε₂ under 2, or under 5 if that zero is sharp. The strongest peak of energy loss can lie far higher. Over 8 eV ε₁ often grazes zero, so the plasmon can be many eV wide, and another zero could have counted. Its energy hasn't been tested against measurement."], "structure": {"cell": {"a": 4.13, "c": 9.83}, "sites": [["Ca", "2a", 0, 0, 0], ["Pd", "2c", 0, 0.5, 0.25], ["Cu", "2d", 0, 0.5, 0.75], ["Si", "4e", 0, 0, 0.3793]], "relaxed_in": "r²SCAN", "starting_structure": "a calculated one, made by putting other elements into a structure from the Materials Project or the Crystallography Open Database and relaxing it with the learned potential PET-OMat"}, "values": {"unscreened_plasma_energy_of_free_electrons_eV": 5.64, "least_unscreened_plasma_energy_over_polarisations_eV": 5.33, "polarisation_of_plasmon_and_onset": "along c", "lowest_plasmon_eV": 14.92, "interband_onset_eV": null, "reflectance_percent": {"450 nm": 36, "550 nm": 48, "633 nm": 62, "650 nm": 62}, "permittivity_at_633_nm": {"ε1": -7.8, "ε2": 10}, "dip_in_reflectance": {"wavelength_nm": 430, "reflectance_percent": 33}, "interband_ε2": {"0.5 eV": 48, "0.75 eV": 26, "1 eV": 21, "1.25 eV": 19, "1.5 eV": 12, "2 eV": 8.9, "3 eV": 8.6, "5 eV": 6.7}, "plasmonic_quality_−ε1/ε2_at_633_nm": 0.76, "colour_CIELAB": {"L*": 77, "a*": 5, "b*": 15, "C*": 16}, "sunlight_absorbed_by_an_opaque_piece_percent": 38, "daylight_through_a_10_nm_film_percent": 47, "width_of_hyperbolic_range_eV": 0.0, "absorption_of_a_small_sphere_in_water_um2_per_um3": {"400 to 700 nm": 27, "700 to 1350 nm": 6.5}, "mean_interband_ε2_from_800_to_2500_nm": 23}, "ground_state": {"method": "r²SCAN", "program": "dft", "energy_above_hull_meV_per_atom": 11, "magnetic_order": "none"}, "notes_on_the_results": {"notes": ["The free electrons' plasma energy is 5.64 eV (5.3 across c and 6.2 along c). The plasmon is given for light polarised along c, where the crystal conducts best. That polarisation's ε₁ first rises through zero at 2.90 eV, but with an ε₂ of 4.5 that is too damped to count as a plasmon. With such a loss a zero counts only if its width is under a fifth of its energy, and this one's width is 1.04 eV. The lowest zero that is sharp, or has little loss, is the plasmon at 14.92 eV.", "Up to 8 eV, the mean ε₂ of the transitions between bands has a local peak of 9.9 at 3.2 eV. For light polarised along c, the ε₂ of the transitions between bands is already over 1 at 0.3 eV, the lowest energy that is looked at, so no onset is given. A clear window, in which it stays under 1 just above the plasmon, is looked for only where the plasmon lies under 5 eV.", "At 633 nm, by axis, ε is −5.8 + 10i across c and −12 + 9.9i along c. Depending on the polarisation, it reflects 57% across c and 72% along c, a contrast of 15 points.", "Between 0.5 and 5 eV, a small sphere of it in water absorbs with its most prominent peak at 2.67 eV, where its cross-section for each volume is 40 μm² per μm³ and ε is −3.0 + 3.7i for the polarisation that absorbs most. By 5 eV that cross-section has risen further, to 70. The sphere's plasmon needs ε₁ near −3.5 and a small ε₂.", "From 2.27 eV to 2.89 eV, ε₁ is negative for one polarisation and positive for another, and that is the widest of several such stretches. But to count as hyperbolic it has to be larger in size than ε₂ in both, and no such range is 0.05 eV wide. Within that stretch it comes nearest at 2.77 eV, where ε is 3.1 + 8.3i across c and −1.5 + 3.8i along c."]}, "run_times": {"this_property": ["r²SCAN single point with independent-particle optics (5 atoms, 864 k-points, 65 bands, k·p interpolation between the k-points): 61 s on 4 vCPUs (AMD EPYC)."]}}